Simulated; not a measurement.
{"what": "The least recoil energy that knocks MgF₄ off a surface, as in sputtering and in the ion step of plasma atomic layer etching", "surface": "bare MgO(100), then modified (O replaced by 2 F: 16 in the cell, or 11.4 per nm²)", "kick": "It's given to the group MgF₄, led by its Mg, with ligands that it shared with its neighbours, along the outward normal. All its atoms get the same velocity, whereas a real collision usually hits one. Of a recoil of the Mg alone, only 24% would be the motion of the group as a whole, so its threshold could be quite different.", "series": "Other records change the material, its ending, the modifier, its coverage, the kicked atoms or the angle.", "method": "Born–Oppenheimer molecular dynamics in plane-wave PAW DFT, with r²SCAN in VASP, a cutoff of 400 eV and no dipole correction. It has Γ alone, Gaussian smearing of 0.08 eV, whose free energy it follows, and the PAW files F, Mg and O.", "search": "The kicked atoms are given one common velocity, and the rest start still, at 0 K. Velocity Verlet moves them on VASP's forces, with no thermostat and a time step that keeps each move under about 0.1 Å. As bonds stretch, the electrons are solved again from spin-polarised starts, and a lower state is taken. A trial near the threshold then goes back to about where that state became the lower. The energy that it still gains is added to the outward motion of the kicked atoms and their ligands. A trial ends once the leading atom has turned back, or has come clear, with whatever it carries, by 2.5 Å more than the covalent radii's sum and at least 4 Å, or by 0.8 Å less once it's over the whole slab and pulled by under 0.2 eV/Å. One that does neither in 1.6 ps or 700 steps, or that nears the slab's next image, counts as not leaving. One that is clear counts as leaving if it has energy to spare. That is its kinetic energy along the normal, less the binding that remains and the numerical drift of the total energy, of which a hot molecule, or one with atoms that weren't kicked, is charged only its rise's share. The binding comes from the slab and the fragment calculated apart, each neutral and as it stands. Kicks are tried until one that takes it off and one that doesn't lie within 6%. That assumes that a stronger kick never does less, which can fail where the atom runs into others or can take them with it. Where that seemed likely, a weaker kick was tried too.", "limits": "This is one site and one direction, and counts only the first flight. What leaves is taken to be neutral, and the electrons stay in their lowest state that was found. Their total spin is free to change, which a real flight may be too quick for, and would then cost more. There are no vibrations, which would spread the threshold, and no spin–orbit coupling, which would lower it for a heavy open-shell atom. It isn't the ion energy at which sputtering begins, since an ion passes on only part of its energy, and that has to be turned outwards.", "check_against_measurements": "Three thresholds in r²SCAN were checked against electron-beam damage. A threshold's largest part is the energy to free an atom, which was checked by 24 elements' cohesive energies, without zero-point or spin–orbit terms. In r²SCAN those are a mean of 0.36 eV (6%) off, and the differences between elements 0.51 eV (25%), of which 94% have the right sign. The three thresholds meet the marks that were set beforehand, and those differences miss theirs, of 20%. Neither check has a surface of this sort, so it's unchecked.", "slab": "Mg₄₈F₃₂O₃₂, over 141 Å². The slab was cut from the bulk crystal, with 3 planes, of which the lowest is held. Its back is bare and relaxed. The modified layer is the lowest, in r²SCAN+rVV10 in our DFT code, of those that learned potentials proposed after 35,708 trial structures. A plasma leaves a layer that is less ordered, and often thicker. Its lattice is r²SCAN+rVV10's, from our DFT code. Its free atoms were relaxed in r²SCAN in VASP, to a largest force of 0.04 eV/Å.", "threshold_in_r²SCAN": {"eV": 23.2, "between_eV": [22.64, 23.88], "found": "where the spare energy vanishes, by interpolation", "the_Mg_leaves_just_above_it_as": "MgF₄", "ratio_to_the_frozen_removal_energy": 1.25}, "doubts": ["Some of these results are doubtful; see the notes after them."], "the_kicked_atoms": {"about": "In r²SCAN, before the kick. Bonds are judged by distance, up to 1.25 times the covalent radii's sum, but none is counted between a compound's cations, and only one for an H on a non-metal. Bader's charges scatter by about 0.1 e between like atoms.", "kicked_mass_Da": 100.3, "depth_of_the_Mg_under_the_highest_atom_Å": 0.45, "bonds_to_the_rest_Å": {"Mg–F": [1.96], "F–Mg": [1.87, 1.99, 1.99, 2.0, 2.04, 2.11, 2.21]}, "bonds_within_the_group_Å": {"Mg–F": [1.86, 1.96, 1.96, 1.97]}, "Bader_charges_e": {"the_kicked_Mg": 1.71, "the_whole_group": -1.74, "mean_of_the_atoms_that_hold_it": {"F": -0.88, "Mg": 1.7}}, "the_slab's_gap_on_these_k_points_eV": 4.35}, "frozen_removal_energy": {"about": "The energy to take the kicked atoms far away with every atom frozen, theirs and the slab's, as single points on the r²SCAN structure. The slab and the free atoms are each neutral, and each the lowest that a few starting spins led to. The other methods start from r²SCAN's electronic states, and only rVV10 has long-range dispersion. Nothing relaxes, so it's more than a desorption energy.", "eV": {"r²SCAN": 18.55, "r²SCAN+rVV10": 18.91, "PBEsol": 17.39, "RPBE": 15.98, "HSE06": 18.63}, "the_methods": "agree that it costs energy", "spread_eV": 2.93, "spread_%_of_r²SCAN's": 15.8, "moments_in_r²SCAN_μB": {"free MgF₄": 2, "the slab that is left": 0.0}}, "trials_in_r²SCAN": [{"kick_eV": 22.64, "outcome": "MgF₄ comes clear, but would fall back", "after_fs": 106, "steps_calculated": 83, "highest_rise_of_the_group's_centre_Å": 4.5, "kinetic_energy_along_the_normal_eV": 4.46, "binding_that_remains_eV": 5.21, "spare_eV": -0.76, "gained_by_changes_of_spin_state_eV": 0.02, "drift_of_the_total_energy_%_of_the_kick": 0.0}, {"kick_eV": 23.88, "outcome": "MgF₄ leaves", "after_fs": 87, "steps_calculated": 60, "highest_rise_of_the_group's_centre_Å": 4.14, "kinetic_energy_along_the_normal_eV": 6.02, "binding_that_remains_eV": 5.08, "spare_eV": 0.89, "drift_of_the_total_energy_%_of_the_kick": 0.3}, {"kick_eV": 26.27, "outcome": "MgF₄ leaves", "after_fs": 76, "steps_calculated": 56, "highest_rise_of_the_group's_centre_Å": 4.02, "kinetic_energy_along_the_normal_eV": 8.75, "binding_that_remains_eV": 4.84, "spare_eV": 3.86, "drift_of_the_total_energy_%_of_the_kick": 0.2}], "the_slowest_flight_that_left": {"about": "In r²SCAN, after the kick of 23.88 eV. The rise, the kinetic energy and the pull are along the normal, for the centre of mass of the kicked atoms with any ligands that hung on them, less any that have broken away. Their moment is that within the PAW spheres, which hold only part of it.", "columns": ["fs", "rise_Å", "kinetic_energy_eV", "the_cell's_potential_energy_eV", "pull_back_eV_per_Å", "moment_μB"], "rows": [[7.95, 0.53, 21.7, 2.12, 6.46, 0.0], [15.8, 1.02, 18.4, 4.95, 6.73, 0.0], [24.54, 1.51, 15.28, 7.2, 5.76, 0.0], [34.27, 2.02, 12.62, 9.25, 4.83, 0.0], [44.66, 2.5, 10.44, 11.65, 4.11, 0.0], [57.92, 3.07, 8.36, 14.27, 3.34, 0.0], [70.64, 3.55, 6.99, 15.0, 2.21, 0.0], [83.99, 4.03, 6.16, 14.85, 1.33, 0.0]], "hardest_pull_eV_per_Å": 6.98, "at_a_rise_of_Å": 0.78, "as_MgF₄_comes_clear": {"angle_from_the_normal_deg": 2, "kinetic_energy_of_its_sideways_motion_eV": 0.01, "kinetic_energy_of_its_rotation_and_vibration_eV": 1.73, "kinetic_energy_of_the_slab_eV": 1.31, "largest_move_of_an_atom_of_the_slab_Å": 1.08}}, "tests_of_the_method": {"The frozen removal energy in r²SCAN on a shifted 2×2 mesh": {"eV": 18.76, "difference_eV": 0.21, "difference_%": 1.2}}, "structure": {"about": "In Å, with atoms counted from 0.", "cell": [[11.866, 0.0, 0.0], [0.0, 11.866, 0.0], [0.0, 0.0, 20.5]], "symbols": ["Mg", "Mg", "Mg", "Mg", "Mg", "Mg", "Mg", "Mg", "Mg", "Mg", "Mg", "Mg", "Mg", "Mg", "Mg", "Mg", "O", "O", "O", "O", "O", "O", "O", "O", "O", "O", "O", "O", "O", "O", "O", "O", "Mg", "Mg", "Mg", "Mg", "O", "O", "O", "Mg", "Mg", "Mg", "Mg", "O", "F", "F", "F", "F", "F", "F", "Mg", "Mg", "Mg", "Mg", "O", "O", "O", "Mg", "Mg", "Mg", "Mg", "O", "F", "F", "F", "F", "F", "F", "F", "F", "Mg", "Mg", "Mg", "Mg", "O", "O", "O", "Mg", "Mg", "Mg", "Mg", "O", "F", "F", "F", "F", "F", "F", "F", "F", "Mg", "Mg", "Mg", "Mg", "O", "O", "O", "Mg", "Mg", "Mg", "Mg", "O", "F", "F", "F", "F", "F", "F", "F", "F", "F", "F"], "positions": [[11.847, 11.859, 2.04], [11.847, 2.96, 2.04], [11.847, 5.926, 2.04], [11.847, 8.892, 2.04], [2.948, 11.859, 2.04], [2.948, 2.96, 2.04], [2.948, 5.926, 2.04], [2.948, 8.892, 2.04], [5.915, 11.859, 2.04], [5.915, 2.96, 2.04], [5.915, 5.926, 2.04], [5.915, 8.892, 2.04], [8.881, 11.859, 2.04], [8.881, 2.96, 2.04], [8.881, 5.926, 2.04], [8.881, 8.892, 2.04], [1.464, 1.476, 2.0], [1.464, 4.442, 2.0], [1.464, 7.408, 2.0], [1.464, 10.375, 2.0], [4.431, 1.476, 2.0], [4.431, 4.442, 2.0], [4.431, 7.408, 2.0], [4.431, 10.375, 2.0], [7.397, 1.476, 2.0], [7.397, 4.442, 2.0], [7.397, 7.408, 2.0], [7.397, 10.375, 2.0], [10.364, 1.476, 2.0], [10.364, 4.442, 2.0], [10.364, 7.408, 2.0], [10.364, 10.375, 2.0], [1.432, 1.381, 4.176], [1.415, 4.53, 4.121], [4.471, 1.39, 4.113], [4.471, 4.576, 4.343], [11.858, 11.868, 4.063], [11.841, 2.961, 4.184], [2.941, 11.856, 4.069], [13.801, 13.264, 8.038], [11.764, 3.01, 6.32], [5.268, 12.066, 7.26], [2.864, 4.525, 7.373], [4.57, 4.502, 6.4], [13.401, 10.066, 6.056], [13.319, 13.376, 6.143], [4.525, 13.412, 6.064], [5.992, 13.871, 8.083], [12.93, 5.582, 8.085], [2.694, 3.033, 8.485], [1.432, 7.314, 4.176], [1.415, 10.463, 4.121], [4.471, 7.323, 4.114], [4.471, 10.508, 4.342], [11.858, 17.801, 4.063], [11.842, 8.894, 4.185], [2.941, 17.789, 4.069], [13.801, 19.197, 8.039], [11.764, 8.943, 6.321], [5.268, 17.999, 7.262], [2.865, 10.457, 7.373], [4.57, 10.433, 6.399], [2.954, 8.87, 4.055], [13.4, 16.0, 6.056], [13.319, 19.308, 6.143], [4.525, 19.345, 6.065], [5.993, 19.802, 8.084], [12.929, 11.515, 8.085], [2.694, 8.965, 8.486], [3.521, 12.123, 8.23], [7.365, 1.381, 4.176], [7.348, 4.53, 4.121], [10.404, 1.39, 4.113], [10.403, 4.576, 4.342], [17.791, 11.868, 4.063], [17.774, 2.961, 4.185], [8.874, 11.856, 4.069], [19.733, 13.264, 8.039], [17.696, 3.011, 6.321], [11.201, 12.066, 7.261], [8.797, 4.525, 7.372], [10.503, 4.501, 6.399], [8.886, 2.937, 4.055], [19.332, 10.069, 6.055], [19.253, 13.375, 6.143], [10.458, 13.412, 6.065], [11.925, 13.87, 8.084], [18.864, 5.582, 8.082], [8.626, 3.033, 8.486], [9.454, 6.19, 8.231], [7.365, 7.314, 4.175], [7.348, 10.463, 4.121], [10.404, 7.323, 4.114], [10.404, 10.508, 4.342], [17.791, 17.801, 4.063], [17.774, 8.894, 4.184], [8.873, 17.789, 4.069], [19.735, 19.197, 8.037], [17.697, 8.943, 6.32], [11.202, 17.998, 7.26], [8.797, 10.458, 7.372], [10.503, 10.434, 6.4], [8.886, 8.87, 4.055], [19.333, 15.999, 6.055], [19.253, 19.312, 6.142], [10.458, 19.345, 6.065], [11.925, 19.802, 8.084], [18.861, 11.515, 8.086], [8.626, 8.966, 8.485], [9.453, 12.123, 8.231], [2.954, 2.937, 4.055], [3.521, 18.056, 8.232]], "held_atoms": [0, 1, 2, 3, 4, 5, 6, 7, 8, 9, 10, 11, 12, 13, 14, 15, 16, 17, 18, 19, 20, 21, 22, 23, 24, 25, 26, 27, 28, 29, 30, 31], "kicked_atoms": [39, 49, 67, 69, 86], "direction_of_the_kick": [0, 0, 1], "moves_of_over_0.2_Å_by_the_end_of_the_trial_at_23.88_eV": {"Mg 39": [-0.06, -0.26, 4.42], "Mg 41": [0.18, 0.08, 0.15], "Mg 42": [-0.01, -0.1, 0.28], "O 43": [-0.06, -0.12, 0.2], "F 44": [-0.12, 0.41, 0.58], "F 45": [-0.58, -0.25, 0.88], "F 49": [-0.08, -0.24, 4.49], "Mg 60": [0.06, -0.03, 0.49], "O 61": [-0.01, 0.1, 0.46], "F 63": [0.19, -0.22, 0.12], "F 67": [-0.04, -0.12, 3.77], "F 68": [0.03, -0.19, 0.08], "F 69": [-0.11, 0.3, 3.7], "Mg 79": [0.06, 0.02, 0.2], "F 85": [-0.14, 0.11, 0.21], "F 86": [0.24, 0.11, 4.22], "Mg 98": [-0.07, 0.11, 0.18]}}, "notes_on_the_results": {"doubts": ["At 22.64 eV much binding remained where the trajectory stopped, 5.21 eV (23% of the kick). That usually means that the fragment still shares charge with the slab, which r²SCAN exaggerates. Any further loss to the slab is neglected.", "At 23.88 eV much binding remained where the trajectory stopped, 5.08 eV (21% of the kick). That usually means that the fragment still shares charge with the slab, which r²SCAN exaggerates. Any further loss to the slab is neglected."]}, "run_times": ["r²SCAN relaxation in VASP (112 atoms): 212 s on 32 vCPUs (AMD EPYC).", "single point in VASP (r²SCAN), 7 runs (107 to 112 atoms): 54 to 655 s each on 32 vCPUs (AMD EPYC, Intel Xeon).", "single points of a free atom or molecule in VASP, in several spin states (r²SCAN), 4 runs (5 atoms): 96 to 244 s each on 16 vCPUs (AMD EPYC, Intel Xeon).", "a leg of a r²SCAN trajectory in VASP, 5 runs (112 atoms): 3,499 to 6,235 s each on 32 vCPUs (Intel Xeon).", "single points in VASP (r²SCAN, r²SCAN+rVV10, PBEsol, RPBE), 2 runs (107 to 112 atoms): 128 to 139 s each on 32 vCPUs (AMD EPYC).", "single points of a free atom or molecule in VASP, in several spin states (r²SCAN, r²SCAN+rVV10, PBEsol, RPBE) (5 atoms): 272 s on 16 vCPUs (Intel Xeon).", "r²SCAN single point in VASP, with Bader's charges by critic2 (112 atoms): 94 s on 32 vCPUs (AMD EPYC).", "single points in VASP (r²SCAN, HSE06), 2 runs (107 to 112 atoms): 348 to 615 s each on 32 vCPUs (AMD EPYC, Intel Xeon).", "single points of a free atom or molecule in VASP, in several spin states (r²SCAN, HSE06) (5 atoms): 268 s on 16 vCPUs (AMD EPYC)."]}